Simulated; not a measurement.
{"step": "CH3NH* → CH3* + NH*", "face": "NiSi(010)", "about": "Part of a network of reactions for the thermal atomic layer deposition of NiSi on itself. The slab was cut from the crystal at rev-vdW-DF2's lattice (a = 5.156, b = 3.364, c = 5.600 Å), and is 6.7 Å thick, with its lowest 40% of atoms held and Ni and Si outermost. In rev-vdW-DF2 its surface energy is 16% above that of the lowest face that was tried, (111), at chemical potentials midway between those of the film's equilibria with its two neighbouring solids. In rev-vdW-DF2's tests of this slab with Cl, CO and an adatom, a finer k-mesh than the energies' moved an energy of adsorption by up to 0.01 eV (0.9%), a wider cell (where the site was the same) by 0.05 eV (3.9%), and more held layers by 0.03 eV (2.3%), where the percentages are of those energies' mean size. Large adsorbates in the wide cell also shift the top atoms sideways, by up to 0.5 Å, which those tests don't cover. ", "method": "Plane-wave PAW DFT in our DFT code. rev-vdW-DF2 made the structures and vibrations, from starts that learned potentials proposed, and r²SCAN+rVV10, optB88-vdW and RPBE are single points on those structures. optB88-vdW is close kin to rev-vdW-DF2, so their agreement shows little, and RPBE has no dispersion, so it binds large fragments too weakly. A star marks what is adsorbed. Each fragment is alone in its cell on a clean face, where a film that grows is crowded and rough. Energies are electronic, with no zero-point energy unless they say so. The slab is Ni40Si40, with its lowest 32 atoms held, in a cell of 1.16 nm² by 22.5 Å, with a dipole correction. Its k-mesh is 2×2 shifted for structures and 3×3 shifted for energies, which are extrapolated from a Gaussian smearing of 0.2 eV. Each energy had a search for lower electronic states. rev-vdW-DF2's also tested for a magnet, and the other methods have spin only where it found one. Wavenumbers are with the slab held still, so by the reduced mass the stretch of a bond to one of its atoms is too low, by up to about half where that atom is much the lighter. Reactants and products are each at their lowest found, and apart, from runs that aren't among those timed here. Atoms count as bonded within 1.22 times the sum of their covalent radii plus 0.1 Å, and hollows of different stacking aren't told apart.", "search": "The learned potential PET-MAD began 18 scans and 40 guesses with the bonds half made, and refined the lowest, which it also tried at 24 other places. Another learned potential climbed from 32 copies of the lowest tops. DFT tried 1 of the lowest paths, and a lower one may exist. Moves between sites and conformers are taken to be faster than the step. One calculator jumped between all these structures, which is the likely cause of any warning on its trajectory's energy.", "known_errors": ["Against 15 barriers of small molecules on Ru, Rh, Ir and NiAl, derived from measurements (three are those of functionals that match molecular beams, one of them RPBE), the mean absolute error was 0.41 eV (46% of the mean size) in rev-vdW-DF2, 0.50 (55%) in r²SCAN+rVV10, 0.35 (39%) in optB88-vdW and 0.16 (18%) in RPBE. On average rev-vdW-DF2 put the 7 from the gas 0.56 eV (77%) too low, the 5 splittings on the surface 0.29 eV (31%) too low and the 3 recombinations 0.28 eV (22%) too high. In rev-vdW-DF2, 29 differences between them of over 0.2 eV (0.87 on average) were 58% off, and 86% had the right sign. So rev-vdW-DF2 missed our pass mark (0.2 eV and 25%, with differences under 50% off and 85% right in sign). RPBE met it. Trends between faces are barely tested. No measured case had a halogen, a precursor or a large ligand, or was on Mo or a silicide.", "A random 162 steps were searched again on PET-MAD alone, about three times as hard and from another seed. In rev-vdW-DF2 its top was over 0.1 eV lower (about 14% of a typical barrier) in 24, and that much higher in 11. Only 10 of the lower ones were converged saddles that lead to the products, and those were at most 0.5 eV lower.", "As a test of the program alone, VASP made r²SCAN+rVV10 single points on the same structures for 1099 steps of smaller fragments without spin. Its barriers differed from our DFT code's by a mean 0.004 eV (0.6% of their mean size), and by at most 0.03."], "outcome": "The top is a saddle that was converged on DFT's forces, with a negative curvature along its mode. DFT relaxations from its two sides gave the structures before and after it. Those could stop at 0.05 eV/Å, so either may be a shelf and no true minimum.", "top_above_the_reactants_eV": {"rev-vdW-DF2": 1.85, "r²SCAN+rVV10": 1.91, "optB88-vdW": 1.86, "RPBE": 1.92, "range": "0.07 eV, 4% of their mean size (0.06 eV without RPBE)"}, "reaction_energy_eV": {"rev-vdW-DF2": -0.83, "r²SCAN+rVV10": -1.04, "optB88-vdW": -0.86, "RPBE": -0.81, "range": "0.23 eV, 26% of their mean size (0.21 eV without RPBE)", "signs": "agree"}, "rates": {"about": "By transition-state theory, at kT/h over the highest in free energy of the top and the two sides, with no tunnelling, diffusion or count of equivalent paths. Where two fragments meet, a constant is per site, and is to be multiplied by both coverages. The adsorbate's atoms vibrate harmonically on a rigid slab, with imaginary modes and those under 50 cm⁻¹ raised to that, which understates the entropy of what is loosely bound.", "°C": [200, 300, 400], "forward": {"rev-vdW-DF2_zero_point_change_to_the_top_eV": -0.16, "rev-vdW-DF2_prefactor_over_the_top_at_300_°C_per_s": "5.6e+12", "log10_rate_constant_per_s": {"rev-vdW-DF2": [-5.3, -2.1, 0.2], "r²SCAN+rVV10": [-6.0, -2.7, -0.3], "optB88-vdW": [-5.5, -2.2, 0.1], "RPBE": [-6.1, -2.7, -0.4], "range": [0.8, 0.6, 0.6], "range_without_RPBE": [0.7, 0.6, 0.5]}}, "backward": {"rev-vdW-DF2_zero_point_change_to_the_top_eV": -0.06, "rev-vdW-DF2_prefactor_over_the_top_at_300_°C_per_s": "4.7e+12", "log10_rate_constant_per_s": {"rev-vdW-DF2": [-15.2, -10.3, -6.9], "r²SCAN+rVV10": [-18.2, -12.8, -9.0], "optB88-vdW": [-15.7, -10.7, -7.2], "RPBE": [-15.8, -10.8, -7.3], "range": [3.0, 2.5, 2.1], "range_without_RPBE": [3.0, 2.5, 2.1]}}}, "in_rev-vdW-DF2": {"apart": {"CH3NH*": "N to 2 Si", "CH3*": "C to 1 Si", "NH*": "N to 1 Ni and 2 Si"}, "along_the_path": {"before": {"eV_against_the_top_on_the_structures_mesh": -1.82, "parting_C1–N5_Å": 1.49, "bonded": "N to 2 Si"}, "top": {"eV_against_the_top_on_the_structures_mesh": 0.0, "parting_C1–N5_Å": 2.1, "bonded": "C to 1 Ni; H to 1 Ni; N to 2 Si"}, "after": {"eV_against_the_top_on_the_structures_mesh": -1.62, "parting_C1–N5_Å": 3.75, "bonded": "C to 2 Ni; N to 2 Si"}}, "at_the_top": {"bonds_to_the_slab_Å": {"C1–Ni(s)": [2.1], "H3–Ni(s)": [1.73], "N5–Si(s)": [1.85, 1.86]}, "own_bonds_Å": {"C1–H2": 1.09, "C1–H3": 1.16, "C1–H4": 1.09, "N5–H6": 1.03}, "bader_charge_e": -1.19, "bader_charges_e": {"C1": -0.11, "H2": 0.05, "H3": 0.02, "H4": 0.04, "N5": -1.56, "H6": 0.37}, "work_function_eV": {"clean": 5.01, "with_it": 4.42}, "d_band_centre_of_the_bonded_atoms_when_clean_eV": -1.77, "largest_move_of_a_slab_atom_Å": 0.33, "wavenumbers_cm-1": "540i 147 196 244 288 430 496 674 705 847 988 1196 1256 1409 2329 3015 3102 3311", "structure_Å": "C1 0.00 0.00 2.02; H2 -0.41 0.98 2.27; H3 1.15 0.09 1.87; H4 -0.15 -0.75 2.80; N5 -1.76 -0.73 1.14; H6 -2.31 -1.12 1.92; Ni(s) 1.00 -0.23 0.18; Si(s) -0.72 -1.78 0.00; Si(s) -2.68 0.41 0.01"}}, "run_times": ["a search for a fragment's poses with the learned potential PET-MAD (86 atoms): 251 s on 16 vCPUs (AMD EPYC).", "a search for a step's saddles with the learned potential PET-MAD (86 atoms): 1,732 s on 16 vCPUs (Intel Xeon).", "rev-vdW-DF2 search for a saddle and its ends in our DFT code, with the learned potential PET-MAD choosing the steps, 2 runs (86 atoms): 661 to 1,437 s each on 16 vCPUs (AMD EPYC, Intel Xeon).", "rev-vdW-DF2 relaxation of a slab in our DFT code (80 atoms): 40 s on 16 vCPUs (Intel Xeon).", "rev-vdW-DF2 single point on a slab in our DFT code, with a search for lower electronic states, 3 runs (80 to 86 atoms): 25 to 597 s each on 16 vCPUs (AMD EPYC, Intel Xeon).", "r²SCAN+rVV10 single point on a slab in our DFT code, with a search for lower electronic states, 2 runs (80 to 86 atoms): 128 to 243 s each on 16 vCPUs (AMD EPYC, Intel Xeon).", "optB88-vdW single point on a slab in our DFT code, with a search for lower electronic states, 2 runs (80 to 86 atoms): 48 to 58 s each on 16 vCPUs (AMD EPYC, Intel Xeon).", "RPBE single point on a slab in our DFT code, with a search for lower electronic states, 2 runs (80 to 86 atoms): 28 to 66 s each on 16 vCPUs (AMD EPYC, Intel Xeon).", "searches for saddles and their ends with a learned potential, and not DFT (86 atoms): 28 s on one shared H100.", "rev-vdW-DF2 force constants of an adsorbate by finite differences in our DFT code (86 atoms): 770 s on 16 vCPUs (AMD EPYC)."]}